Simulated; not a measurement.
{"formula": "MgHgBr2", "space_group": "R-3m", "property": "refractive index and optical absorption", "method": {"name": "r²SCAN+rVV10 by independent particles, moved to HSE06's gap, without excitons, local fields, phonons or spin–orbit coupling", "program": "dft", "known_error": "In our tests on 54 crystals with direct gaps over 1.2 eV, it missed the refractive index measured below the gap by 3% on average, while Abbe numbers were about a quarter too high, and absorption near the edge was often only half the measured."}, "notes": ["If p, d or f levels of Hg form a band edge, spin–orbit coupling mixes them, which can shrink the spread between polarisations.", "The onsets share the error of HSE06's gap. In our tests on 150 semiconductors to which it gave 1 to 4 eV, HSE06 missed the measured gap by 0.3 eV on average, and was up to about 1 eV too narrow in ionic ones.", "Coordinates of k are in the reciprocal axes of the conventional cell.", "The remaining notes are on the crystal's structure and ground state.", "The gap of a halide in r²SCAN+rVV10 is typically 25 to 35% too narrow, by our tests.", "With spin–orbit coupling a gap in r²SCAN+rVV10 is usually too narrow, so it needn't be nearer the real one than the gap without."], "caution": "Some of these results are doubtful; see the notes after them.", "values": {"refractive_index_at_long_wavelengths": 2.03, "electronic_permittivity": 4.11, "refractive_index_at_589_nm": 2.18, "refractive_index_at_589_nm_by_polarisation": {"across c": 2.28, "along c": 1.96}, "birefringence_at_long_wavelengths": 0.18, "birefringence_at_589_nm": 0.314, "abbe_number": 7.0, "onset_of_direct_absorption_at_1_per_μm_eV": 3.07, "onset_above_band_gap_eV": 0.47, "onset_of_direct_absorption_at_10_per_μm_eV": 3.07, "direct_absorption_at_589_nm_per_μm": 0, "efficiency_of_an_ideal_solar_cell_0.5_μm_thick_by_direct_absorption_percent": 3.1}, "structure": {"cell": {"a": 3.767, "c": 31.182}, "sites": [["Mg", "3a", 0, 0, 0], ["Hg", "3b", 0, 0, 0.5], ["Br", "6c", 0, 0, 0.3821]], "relaxed_in": "r²SCAN+rVV10", "starting_structure": "a calculated one from the Alexandria database"}, "ground_state": {"method": "r²SCAN+rVV10", "program": "dft", "energy_above_hull_meV_per_atom": 104, "magnetic_order": "none"}, "notes_on_the_results": {"notes": ["Every transition is moved up by 0.25 eV, which makes the least direct gap 3.07 eV, as in HSE06. The band gap in HSE06 is 2.60 eV, and without phonons nothing is absorbed between the two.", "The transition across r²SCAN+rVV10's least direct gap, at the zone-boundary point k = (0.5, 0, 0.5), is allowed: its Kane energy 2|p|²/m is 5.87 eV, as a mean over polarisations (8.8 across c and 0.08 along c).", "Some polarisation reaches 1 per μm at 3.07 eV, and at 4.77 eV all of them do, a spread of 1.70 eV. By axis, it is first reached at 3.07 eV across c and 4.77 eV along c.", "Up to 10 eV, the mean ε₂, smoothed by 0.1 eV, has peaks of 4.6 at 3.3 eV, 5.3 at 6.3 eV and 5.2 at 8.3 eV.", "Sunlight (AM1.5G) offers 5.0 mA/cm² above the band gap of 2.60 eV, of which a film 500 nm thick on a mirror, with no reflection at its front, absorbs 1.5 by direct transitions. With only the radiative loss of a perfect absorber with that gap, a film's efficiency would be 3.1%. With so indirect a gap a real film also absorbs with a phonon's help, as silicon does, and could be far more efficient.", "Spin–orbit coupling, which is left out, narrows the least direct gap by 0.10 eV, and may move the onsets by as much.", "The remaining notes are on the crystal's structure and ground state.", "The crystal's strongest bonds, judged by their lengths, formed layers before its relaxation, and now form a three-dimensional network."]}, "run_times": {"this_property": ["HSE06 single point with band energies (4 atoms, 100 k-points, bands at 4 k-points): 21 s on 16 vCPUs (Intel Xeon).", "r²SCAN+rVV10 single point with independent-particle optics (4 atoms, 128 k-points, 45 bands, k·p interpolation between the k-points): 31 s on 4 vCPUs (Intel Xeon).", "r²SCAN+rVV10 single point with independent-particle optics (4 atoms, 128 k-points, 1 k-point for the optics, 10 empty bands): 13 s on 4 vCPUs (Intel Xeon).", "Together these used 8.5 vCPU-minutes."]}}